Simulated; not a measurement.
{"case": "Be in place of Ge or Si at the interface of Si₀.₅Ge₀.₅ on Si(111)", "method": "The results below are calculated by density functional theory, and not measured. Each follows the name of its functional. The learned potential PET-MAD relaxed 264 starting structures. From its lowest and displacements of the best, r²SCAN in our DFT code (PAW, 500 eV, Gaussian smearing of 0.1 eV) relaxed 31 to 0.02 eV/Å on a shifted 3×3 k-mesh, and gave the listed sites' values on 9×9. The cell keeps the clean superlattice's size. HSE06, also in our DFT code, ran on the whole cell at r²SCAN's structures. Its value is its difference from r²SCAN on 3×3, added to r²SCAN's. Taking that on 2×2 instead moves the energies and shifts that are given by up to 0.03 eV. For 3 of HSE06's sites our DFT code warned that a state with a gap or unpaired electrons might lie lower, which wasn't pursued. Band edges are the bulk crystal's in the same functional, placed in the cell by the potential at its atoms. For the lower density, only each region's lowest site, and any undistorted rival of a distorted one, were relaxed again by r²SCAN in a wider cell, with spin where they had it and values on 4×4. The meshes leave a change of under about 0.03 eV between the densities unresolved. A site has spin only where a moment is given. Nothing has spin–orbit coupling.", "check_against_measurements": "Eight partition energies, of B, P and As between Si or Ge and SiGe and of Be and Zn at junctions on GaAs and InP, were compared with values worked out from measured concentrations, after scaling to the measured alloy where that differed. r²SCAN had the preferred side right in all eight and missed them by 0.05 eV (root mean square), and HSE06 by 0.07 eV, against 0.12 eV for guessing no preference. Arsenic was tested only against Ge, and the values on Si are means over two ordered alloys, of which that with 25% Ge gave P no preference. No measurement tested the segregation energies to the interface itself, the shifts, the offsets, any interstitial, any other dopant or host, or any other sort of junction.", "numerical_checks": "In 13 cases at such junctions, r²SCAN single points in VASP came within 0.02 eV of our DFT code's for one segregation energy each and any shift, and a finer k-mesh moved those by up to 0.02 eV. A longer search found no lower site for that energy. In eight more, with Li, Na, Cu, Br, Tl, Pb, Sc and Cd, r²SCAN in VASP came within 0.03 eV.", "limits": "This is one ordered interface at 0 K, with one dopant atom in each cell. It has no steps, dislocations, vacancies, clusters or second phases, which can dominate a real sample, and nothing tests whether so much of the dopant would dissolve.", "interface": "Calculated figures here are r²SCAN's, unless another method is named. The cell is a coherent (111) superlattice of 28 Å of Si and 29 Å of Si₀.₅Ge₀.₅, in the diamond structure, at r²SCAN's lattice constant of Si (a = 5.444 Å). The Si₀.₅Ge₀.₅ is compressed by 1.9% in the plane. The Si₀.₅Ge₀.₅ is an ordered stand-in for the random alloy, in which every atom has two Ge and two Si neighbours. The interfaces lie between bilayers. The atoms and the period were relaxed in r²SCAN from the ideal lattice's sites. No intermixed or stepped interface was tried, and there are no dislocations.", "definitions": "The segregation energy is that of the cell with Be on the lowest site found at the interface, less that with it on the lowest found in one side's interior, both in place of Ge or Si. It is negative where the dopant prefers the interface, which reaches from about 4.5 Å under the boundary to 3.2 Å over it. The boundary is the height at which Si, below, meets Si₀.₅Ge₀.₅. The energies in sites count from that lowest site at the interface. Every cell is neutral and has one dopant, so in an interior too the dopants form a sheet. Its carriers can pass to the other side, 1 to 2 nm away, so that reference isn't a bulk crystal's at a set Fermi level. The shift is the rise that the dopant gives to the bands of Si₀.₅Ge₀.₅ against those of Si, from the electrostatic potential at each side's deep atoms, followed along its slope to the boundary. Only one of the cell's two interfaces is doped. An offset is the edge of Si₀.₅Ge₀.₅ less that of Si. Be was also tried as an interstitial, with DFT only where the potential put that near the lowest. Sites that replace different atoms are compared at the chemical potentials that the crystals Si and SiGe set.", "warnings": ["The alloy is one ordered arrangement. In r²SCAN two such alloys on Si departed from a steady trend with Ge by about 0.1 eV in the conduction offset and 0.06 eV in donors' energies, so smaller values needn't have a random alloy's sign."], "dopant_density_in_1e14_per_cm2": 1.95, "segregation_energy_eV": {"from the interior of Si": {"r2SCAN": -0.57, "HSE06": -0.65}, "from the interior of Si₀.₅Ge₀.₅": {"r2SCAN": 0.07, "HSE06": 0.06}}, "band_offset_shift_eV": {"r2SCAN": null, "HSE06": null}, "lowest_site_at_the_interface": {"relaxed_in": "r2SCAN", "place": "the second atomic layer of Si₀.₅Ge₀.₅", "sort": "in place of Si", "height_over_the_boundary_A": 2.1, "neighbours": "2 Si at 2.19 to 2.28 Å and 2 Ge at 2.27 Å", "replaces_atom": 77}, "partition_energy_eV": {"inside Si₀.₅Ge₀.₅ less inside Si": {"r2SCAN": -0.65, "HSE06": -0.71}}, "band_offsets_eV": {"r2SCAN": {"clean": {"valence": 0.41, "conduction": 0.07}}, "HSE06": {"clean": {"valence": 0.45, "conduction": 0.04}}}, "at_a_lower_density_in_r2SCAN": {"dopant_density_in_1e14_per_cm2": 0.65, "segregation_energy_eV": {"from the interior of Si": -0.63, "from the interior of Si₀.₅Ge₀.₅": 0.11}, "band_offset_shift_eV": null, "neighbours_at_the_interface": "2 Si at 2.19 to 2.22 Å and 2 Ge at 2.23 Å"}, "sites": [{"relaxed_in": "r2SCAN", "place": "the interior of Si", "sort": "in place of Si", "height_over_the_boundary_A": -14.6, "neighbours": "4 Si at 2.21 to 2.29 Å", "replaces_atom": 33, "counts_as_the_interface": false, "energy_eV": {"r2SCAN": 0.57, "HSE06": 0.65}}, {"relaxed_in": "r2SCAN", "place": "the sixth atomic layer of Si", "sort": "in place of Si", "height_over_the_boundary_A": -8.3, "neighbours": "4 Si at 2.21 to 2.29 Å", "replaces_atom": 49, "counts_as_the_interface": false, "energy_eV": {"r2SCAN": 0.57}}, {"relaxed_in": "r2SCAN", "place": "the third atomic layer of Si", "sort": "in place of Si", "height_over_the_boundary_A": -4.3, "neighbours": "4 Si at 2.21 to 2.29 Å", "replaces_atom": 61, "counts_as_the_interface": true, "energy_eV": {"r2SCAN": 0.53}, "band_offset_shift_eV": {"r2SCAN": null}}, {"relaxed_in": "r2SCAN", "place": "the first atomic layer of Si", "sort": "in place of Si", "height_over_the_boundary_A": -1.2, "neighbours": "1 Ge at 2.21 Å and 3 Si at 2.25 to 2.29 Å", "replaces_atom": 71, "counts_as_the_interface": true, "energy_eV": {"r2SCAN": 0.32}, "band_offset_shift_eV": {"r2SCAN": null}}, {"relaxed_in": "r2SCAN", "place": "the first atomic layer of Si₀.₅Ge₀.₅", "sort": "in place of Si", "height_over_the_boundary_A": 1.1, "neighbours": "2 Si at 2.20 to 2.23 Å and 2 Ge at 2.26 to 2.31 Å", "replaces_atom": 73, "counts_as_the_interface": true, "energy_eV": {"r2SCAN": 0.04}, "band_offset_shift_eV": {"r2SCAN": null}}, {"relaxed_in": "r2SCAN", "place": "the second atomic layer of Si₀.₅Ge₀.₅", "sort": "in place of Si", "height_over_the_boundary_A": 2.1, "neighbours": "2 Ge at 2.20 to 2.30 Å and 2 Si at 2.24 Å", "replaces_atom": 78, "counts_as_the_interface": true, "energy_eV": {"r2SCAN": 0.03, "HSE06": 0.05}, "band_offset_shift_eV": {"r2SCAN": null, "HSE06": null}}, {"relaxed_in": "r2SCAN", "place": "the second atomic layer of Si₀.₅Ge₀.₅", "sort": "in place of Ge", "height_over_the_boundary_A": 2.1, "neighbours": "2 Si at 2.19 to 2.29 Å and 2 Ge at 2.27 to 2.28 Å", "replaces_atom": 79, "counts_as_the_interface": true, "energy_eV": {"r2SCAN": 0.08}, "band_offset_shift_eV": {"r2SCAN": null}}, {"relaxed_in": "r2SCAN", "place": "the second atomic layer of Si₀.₅Ge₀.₅", "sort": "in place of Si", "height_over_the_boundary_A": 2.1, "neighbours": "2 Si at 2.19 to 2.28 Å and 2 Ge at 2.27 Å", "replaces_atom": 77, "counts_as_the_interface": true, "energy_eV": {"r2SCAN": 0.0, "HSE06": 0.0}, "band_offset_shift_eV": {"r2SCAN": null, "HSE06": null}}, {"relaxed_in": "r2SCAN", "place": "the interior of Si₀.₅Ge₀.₅", "sort": "in place of Si", "height_over_the_boundary_A": 14.0, "neighbours": "2 Si at 2.20 to 2.23 Å and 2 Ge at 2.25 to 2.31 Å", "replaces_atom": 105, "counts_as_the_interface": false, "energy_eV": {"r2SCAN": -0.07, "HSE06": -0.06}}, {"relaxed_in": "r2SCAN", "place": "the interior of Si₀.₅Ge₀.₅", "sort": "in place of Ge", "height_over_the_boundary_A": 14.0, "neighbours": "2 Si at 2.20 to 2.25 Å and 2 Ge at 2.26 to 2.29 Å", "replaces_atom": 106, "counts_as_the_interface": false, "energy_eV": {"r2SCAN": -0.01}}], "change_in_an_electrons_potential_energy": {"about": "In r²SCAN, with the dopant on that lowest site: the median over the other atoms in slices of 4 Å, against the deep atoms of Si.", "height_over_the_boundary_A": [-27, -22, -17, -14, -10, -6, -2, 2, 6, 10, 15, 18, 22, 26], "eV": [-0.13, -0.09, -0.04, 0.0, 0.04, 0.13, 0.21, 0.2, 0.16, -0.08, -0.15, -0.18, -0.19, -0.16]}, "why_null": ["For r²SCAN's shift, HSE06's shift, the lower density's shift and a shift in sites: the doped cell has a partly filled band or bent bands, so that the shift depends on where it's read."], "structures": {"about": "Cartesian positions in Å, both relaxed in r²SCAN. The doped one has the lowest site at the interface, and began from PET-MAD's relaxed structure. Atoms count from 1.", "cell": [[7.6995, 0.0, 0.0], [-3.8497, 6.668, 0.0], [0.0, 0.0, 57.3353]], "boundary_z": 27.82, "clean": ["Si 3.849 0.006 0.681", "Si -1.934 3.334 0.719", "Si 1.935 3.334 0.684", "Si 0.000 -0.005 0.722", "Si 0.005 2.226 1.476", "Si -1.918 5.559 1.490", "Si 1.918 5.554 1.479", "Si 3.846 2.219 1.494", "Si 0.002 2.225 3.837", "Si -1.921 5.558 3.847", "Si 1.920 5.555 3.838", "Si 3.847 2.220 3.849", "Si 1.923 1.111 4.634", "Si 5.777 1.110 4.624", "Si 3.849 4.446 4.624", "Si 0.001 4.444 4.634", "Si 1.923 1.111 6.990", "Si 5.776 1.111 6.983", "Si 3.849 4.446 6.983", "Si 0.000 4.444 6.989", "Si 3.850 0.000 7.771", "Si -1.926 3.333 7.771", "Si 1.926 3.334 7.774", "Si -0.001 -0.001 7.773", "Si 3.849 0.000 10.129", "Si -1.926 3.333 10.129", "Si 1.925 3.334 10.131", "Si -0.001 -0.001 10.130", "Si -0.001 2.222 10.915", "Si -1.925 5.556 10.915", "Si 1.924 5.556 10.916", "Si 3.849 2.222 10.916", "Si -0.001 2.222 13.273", "Si -1.926 5.556 13.273", "Si 1.924 5.556 13.273", "Si 3.849 2.222 13.273", "Si 1.924 1.111 14.059", "Si 5.774 1.111 14.059", "Si 3.849 4.445 14.059", "Si -0.001 4.445 14.059", "Si 1.924 1.111 16.417", "Si 5.773 1.111 16.415", "Si 3.848 4.445 16.417", "Si -0.001 4.445 16.416", "Si 3.849 -0.001 17.203", "Si -1.925 3.333 17.201", "Si 1.923 3.334 17.203", "Si -0.002 0.000 17.202", "Si 3.849 -0.001 19.561", "Si -1.926 3.333 19.558", "Si 1.922 3.334 19.561", "Si -0.003 0.000 19.558", "Si -0.002 2.221 20.348", "Si -1.928 5.556 20.342", "Si 1.925 5.556 20.349", "Si 3.849 2.223 20.343", "Si -0.003 2.221 22.707", "Si -1.929 5.556 22.698", "Si 1.925 5.557 22.708", "Si 3.849 2.224 22.698", "Si 1.928 1.109 23.485", "Si 5.769 1.112 23.493", "Si 3.851 4.442 23.494", "Si -0.004 4.447 23.483", "Si 1.929 1.109 25.842", "Si 5.766 1.114 25.853", "Si 3.852 4.442 25.856", "Si -0.006 4.449 25.838", "Si 3.848 -0.005 26.650", "Si -1.917 3.334 26.647", "Si 1.914 3.334 26.613", "Si -0.001 0.005 26.610", "Si 3.831 -0.016 29.013", "Si -1.897 3.345 29.009", "Ge 1.891 3.325 29.007", "Ge 0.019 0.018 29.002", "Si -0.025 2.229 29.863", "Si -1.913 5.544 29.814", "Ge 1.910 5.573 29.867", "Ge 3.872 2.216 29.812", "Si -0.023 2.210 32.226", "Ge -1.953 5.546 32.211", "Si 1.948 5.569 32.261", "Ge 3.871 2.238 32.247", "Ge 1.904 1.124 33.081", "Si 5.791 1.102 33.052", "Si 3.832 4.455 33.085", "Ge 0.017 4.436 33.043", "Si 1.944 1.122 35.480", "Ge 5.750 1.103 35.447", "Si 3.831 4.435 35.451", "Ge 0.018 4.459 35.477", "Si 3.830 0.011 36.308", "Ge -1.947 3.348 36.316", "Si 1.943 3.324 36.272", "Ge 0.019 -0.010 36.275", "Si 3.829 -0.010 38.675", "Si -1.906 3.345 38.712", "Ge 1.901 3.325 38.669", "Ge 0.019 0.013 38.708", "Si -0.018 2.234 39.535", "Si -1.905 5.547 39.502", "Ge 1.901 5.570 39.541", "Ge 3.868 2.212 39.504", "Si -0.020 2.213 41.903", "Ge -1.947 5.548 41.898", "Si 1.943 5.567 41.938", "Ge 3.868 2.235 41.936", "Ge 1.901 1.125 42.769", "Si 5.795 1.101 42.729", "Si 3.832 4.457 42.762", "Ge 0.018 4.434 42.732", "Si 1.943 1.122 45.165", "Ge 5.753 1.102 45.126", "Si 3.831 4.436 45.129", "Ge 0.019 4.457 45.165", "Si 3.831 0.012 45.989", "Ge -1.949 3.347 45.998", "Si 1.946 3.323 45.955", "Ge 0.019 -0.012 45.961", "Si 3.830 -0.009 48.356", "Si -1.907 3.344 48.395", "Ge 1.905 3.324 48.351", "Ge 0.020 0.011 48.393", "Si -0.016 2.235 49.214", "Si -1.903 5.546 49.187", "Ge 1.900 5.569 49.220", "Ge 3.868 2.210 49.191", "Si -0.018 2.214 51.580", "Ge -1.943 5.547 51.586", "Si 1.942 5.566 51.615", "Ge 3.868 2.233 51.625", "Ge 1.897 1.125 52.456", "Si 5.800 1.098 52.406", "Si 3.830 4.459 52.439", "Ge 0.023 4.431 52.422", "Si 1.938 1.123 54.853", "Ge 5.762 1.098 54.800", "Si 3.825 4.440 54.803", "Ge 0.024 4.452 54.857", "Si 3.834 0.016 55.653", "Ge -1.958 3.345 55.661", "Si 1.955 3.322 55.658", "Ge 0.020 -0.018 55.666"], "doped": ["Si 3.848 -0.040 0.622", "Si -1.935 3.288 0.660", "Si 1.934 3.287 0.625", "Si -0.001 -0.051 0.663", "Si 0.004 2.180 1.417", "Si -1.919 5.512 1.431", "Si 1.918 5.508 1.419", "Si 3.846 2.173 1.435", "Si 0.004 2.178 3.778", "Si -1.919 5.511 3.788", "Si 1.922 5.508 3.779", "Si 3.848 2.173 3.790", "Si 1.924 1.064 4.574", "Si 5.779 1.063 4.564", "Si 3.851 4.399 4.565", "Si 0.003 4.396 4.574", "Si 1.927 1.063 6.930", "Si 5.779 1.062 6.923", "Si 3.852 4.398 6.923", "Si 0.004 4.396 6.929", "Si 3.854 -0.048 7.711", "Si -1.922 3.285 7.710", "Si 1.930 3.285 7.714", "Si 0.003 -0.049 7.713", "Si 3.855 -0.049 10.069", "Si -1.921 3.284 10.068", "Si 1.930 3.284 10.070", "Si 0.004 -0.050 10.070", "Si 0.005 2.173 10.854", "Si -1.919 5.506 10.854", "Si 1.930 5.507 10.856", "Si 3.855 2.172 10.856", "Si 0.007 2.172 13.212", "Si -1.918 5.506 13.212", "Si 1.931 5.505 13.212", "Si 3.856 2.172 13.213", "Si 1.932 1.060 13.998", "Si 5.782 1.060 13.997", "Si 3.857 4.394 13.998", "Si 0.007 4.394 13.997", "Si 1.933 1.059 16.356", "Si 5.783 1.059 16.354", "Si 3.858 4.393 16.356", "Si 0.009 4.393 16.354", "Si 3.859 -0.053 17.140", "Si -1.915 3.281 17.138", "Si 1.933 3.281 17.142", "Si 0.008 -0.052 17.140", "Si 3.860 -0.054 19.498", "Si -1.914 3.280 19.495", "Si 1.934 3.281 19.500", "Si 0.009 -0.053 19.497", "Si 0.009 2.168 20.286", "Si -1.916 5.502 20.278", "Si 1.936 5.503 20.286", "Si 3.862 2.169 20.279", "Si 0.010 2.167 22.646", "Si -1.917 5.501 22.634", "Si 1.938 5.504 22.646", "Si 3.863 2.170 22.635", "Si 1.942 1.054 23.416", "Si 5.782 1.058 23.433", "Si 3.863 4.388 23.431", "Si 0.009 4.394 23.420", "Si 1.940 1.056 25.771", "Si 5.784 1.063 25.794", "Si 3.865 4.388 25.791", "Si 0.006 4.393 25.776", "Si 3.861 -0.058 26.586", "Si -1.907 3.284 26.596", "Si 1.931 3.279 26.563", "Si 0.016 -0.053 26.563", "Si 3.831 -0.062 28.952", "Si -1.827 3.271 28.946", "Ge 1.755 3.192 28.946", "Ge 0.039 0.108 28.946", "Be -0.054 2.177 29.873", "Si -1.924 5.482 29.731", "Ge 1.949 5.506 29.781", "Ge 3.883 2.193 29.727", "Si -0.052 2.162 32.064", "Ge -1.956 5.508 32.132", "Si 1.926 5.528 32.183", "Ge 3.854 2.182 32.167", "Ge 1.858 1.097 33.005", "Si 5.794 1.070 32.986", "Si 3.818 4.412 33.003", "Ge 0.001 4.361 32.971", "Si 1.933 1.080 35.402", "Ge 5.725 1.055 35.375", "Si 3.818 4.392 35.372", "Ge 0.004 4.425 35.401", "Si 3.806 -0.029 36.256", "Ge -1.963 3.306 36.247", "Si 1.923 3.285 36.202", "Ge -0.001 -0.049 36.202", "Si 3.814 -0.052 38.618", "Si -1.919 3.304 38.642", "Ge 1.890 3.283 38.598", "Ge 0.007 -0.029 38.634", "Si -0.034 2.194 39.471", "Si -1.924 5.505 39.442", "Ge 1.887 5.529 39.478", "Ge 3.852 2.173 39.442", "Si -0.031 2.171 41.838", "Ge -1.960 5.504 41.837", "Si 1.933 5.526 41.874", "Ge 3.858 2.194 41.873", "Ge 1.889 1.083 42.708", "Si 5.782 1.061 42.668", "Si 3.818 4.416 42.706", "Ge 0.006 4.393 42.670", "Si 1.934 1.080 45.103", "Ge 5.744 1.059 45.065", "Si 3.821 4.393 45.071", "Ge 0.010 4.415 45.102", "Si 3.821 -0.030 45.930", "Ge -1.958 3.305 45.939", "Si 1.935 3.281 45.897", "Ge 0.009 -0.053 45.902", "Si 3.822 -0.052 48.297", "Si -1.914 3.301 48.336", "Ge 1.897 3.280 48.292", "Ge 0.013 -0.032 48.334", "Si -0.025 2.192 49.156", "Si -1.910 5.503 49.129", "Ge 1.892 5.526 49.161", "Ge 3.861 2.167 49.132", "Si -0.023 2.170 51.522", "Ge -1.948 5.502 51.527", "Si 1.937 5.522 51.556", "Ge 3.864 2.188 51.566", "Ge 1.892 1.081 52.397", "Si 5.795 1.054 52.348", "Si 3.824 4.415 52.380", "Ge 0.018 4.387 52.364", "Si 1.935 1.078 54.794", "Ge 5.759 1.052 54.742", "Si 3.823 4.395 54.744", "Ge 0.021 4.407 54.798", "Si 3.831 -0.029 55.595", "Ge -1.961 3.300 55.602", "Si 1.953 3.277 55.599", "Ge 0.017 -0.063 55.607"]}, "run_times": ["r²SCAN relaxation in our DFT code, 32 runs (144 to 145 atoms): 94 to 292 s each on 16 vCPUs (AMD EPYC).", "search of the dopant's sites with the learned potential PET-MAD (144 atoms): 311 s on 16 vCPUs (Intel Xeon).", "r²SCAN single point in our DFT code, 22 runs (2 to 144 atoms): 4 to 219 s each on 16 vCPUs (AMD EPYC, Intel Xeon).", "r²SCAN single point in our DFT code, 11 runs (144 atoms): 152 to 274 s each on 32 vCPUs (AMD EPYC, Intel Xeon).", "HSE06 single point in our DFT code, 5 runs (144 atoms): 124 to 259 s each on 32 vCPUs (AMD EPYC).", "HSE06 single point in our DFT code, 5 runs (144 atoms): 98 to 120 s each on 16 vCPUs (AMD EPYC).", "r²SCAN relaxation in our DFT code, 4 runs (432 atoms): 217 to 414 s each on 32 vCPUs (AMD EPYC).", "r²SCAN single point in our DFT code, 4 runs (432 atoms): 240 to 565 s each on 60 vCPUs (Intel Xeon).", "r²SCAN band edges of a bulk crystal in our DFT code, 4 runs (2 to 8 atoms): 4 to 33 s each on 16 vCPUs (AMD EPYC).", "HSE06 band edges of a bulk crystal in our DFT code, 2 runs (2 to 8 atoms): 6 to 48 s each on 16 vCPUs (AMD EPYC)."]}